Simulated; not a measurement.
{"material": "amorphous Al₆₇La₃₃ oxide", "nominal_atomic_percent": {"Al": 26.8, "La": 13.2, "O": 60.0}, "how_its_cells_were_made": "The learned potential PET-MAD-S 1.6 cooled 6 melts of about 100 atoms (starting temperature 3400 to 3700 K) at 74 to 81 K/ps, with its pressure corrected to DFT's, to 45% of their starting temperature, and then to 300 K in a few ps. VASP, in r²SCAN+rVV10 without spin, then relaxed each glass's atoms and volume at 0 K. Springs kept the hot anions from pairing. So fast a quench leaves more disorder than a real glass has, and the composition may really crystallise or unmix.", "cell": "Number 4 of 6. One cell's values scatter about the glass's.", "atoms_in_the_cell": {"Al": 26, "La": 14, "O": 60}, "structure": {"method": "A learned potential's quench, last relaxed in r²SCAN+rVV10 by our DFT code.", "cubic_cell_side_angstrom": 10.789, "positions_angstrom": {"Al": [[10.35, 8.85, 1.16], [0.95, 3.59, 1.51], [8.52, 10.59, 9.76], [3.67, 8.69, 3.38], [3.08, 4.07, 3.68], [7.52, 1.34, 3.8], [0.33, 0.86, 7.8], [5.71, 1.03, 9.82], [1.21, 9.99, 3.31], [9.58, 3.8, 3.87], [5.65, 6.42, 2.94], [5.92, 6.28, 0.02], [5.63, 0.95, 6.59], [3.68, 6.28, 5.63], [2.85, 2.67, 6.14], [8.65, 6.57, 2.56], [9.93, 2.34, 10.08], [5.5, 9.07, 5.24], [10.33, 6.06, 0.32], [3.21, 6.86, 8.61], [8.27, 5.17, 9.03], [1.76, 2.73, 9.18], [3.68, 2.64, 0.66], [0.55, 1.86, 5.12], [10.1, 1.02, 2.32], [5.31, 4.03, 5.1]], "La": [[0.52, 5.05, 7.41], [2.56, 10.16, 10.41], [7.32, 3.26, 1.06], [8.41, 2.53, 7.2], [6.93, 9.55, 1.68], [9.81, 8.04, 8.61], [4.82, 4.13, 8.44], [7.69, 6.21, 5.96], [2.32, 9.47, 6.48], [9.19, 9.73, 5.62], [4.24, 1.14, 3.39], [5.99, 8.57, 8.52], [2.73, 6.41, 1.11], [0.61, 6.89, 4.24]], "O": [[1.8, 5.98, 9.05], [2.83, 10.2, 4.03], [7.12, 0.38, 10.57], [8.03, 3.02, 3.69], [0.38, 7.67, 0.16], [3.14, 3.43, 10.03], [6.47, 7.94, 0.01], [5.73, 5.36, 1.53], [6.38, 1.2, 2.47], [5.47, 5.8, 4.6], [9.99, 1.05, 6.27], [9.28, 5.54, 3.87], [6.98, 8.47, 5.87], [0.11, 2.79, 8.33], [1.69, 1.22, 6.4], [3.63, 4.44, 5.62], [9.08, 9.35, 0.09], [4.92, 10.13, 6.55], [8.74, 0.17, 3.28], [9.69, 0.87, 9.07], [9.91, 5.76, 9.46], [8.07, 9.69, 8.29], [3.3, 1.02, 1.21], [7.03, 0.95, 5.48], [1.98, 6.73, 6.14], [2.52, 3.44, 7.67], [0.67, 5.31, 1.41], [4.78, 3.44, 3.52], [2.04, 8.4, 2.54], [10.54, 2.99, 2.62], [6.64, 5.0, 9.81], [5.32, 9.69, 3.6], [0.45, 0.8, 3.73], [4.31, 6.42, 10.02], [0.51, 9.12, 4.71], [0.72, 2.87, 10.74], [0.3, 9.81, 7.59], [6.42, 3.99, 6.44], [4.48, 2.03, 5.86], [4.69, 10.43, 9.76], [4.04, 8.0, 5.04], [7.16, 7.31, 3.04], [8.76, 5.69, 1.08], [5.35, 2.48, 10.79], [8.86, 4.69, 7.37], [2.15, 2.76, 4.48], [3.04, 8.59, 8.6], [10.47, 3.44, 5.34], [9.29, 1.63, 0.85], [4.41, 6.4, 7.34], [0.37, 10.32, 1.68], [2.69, 5.77, 3.58], [9.81, 7.33, 6.28], [7.7, 6.83, 8.3], [4.5, 7.59, 2.26], [1.76, 0.93, 9.04], [9.74, 7.95, 2.53], [2.72, 3.62, 1.89], [8.54, 3.38, 9.71], [6.05, 1.63, 8.17]]}}, "density": {"method": "The volume that VASP's r²SCAN+rVV10 gave after the learned potential's quench.", "known_error": "It was 4% from the measured density (root mean square) in 45 oxide glasses and dense films.", "g_per_cm3": 4.77}, "thermal_conductivity": {"method": "Calculated by the harmonic theory of Allen and Feldman, in r²SCAN+rVV10 without spin, by our plane-wave PAW DFT code. That relaxed the cell's atoms again at its volume, to 0.003 eV/Å, and found its force constants by perturbation theory, at 500 eV and Γ. They were interpolated to 4×4×4 wavevectors, with the long-ranged forces of the Born charges. A mode's diffusivity sums its couplings to the others by the heat flux, and we gave that sum's delta function a Gaussian's standard deviation of 1.2 meV, which is four spacings of the lower half of the modes. The modes have Bose–Einstein statistics, and the structure is frozen at every temperature. Anharmonicity, the long free paths of sound waves, any electrons' heat and a film's interfaces are left out.", "known_error": "It usually reads low, and it failed its check on films. For about 55 bulk oxide glasses at room temperature, it gave a median 0.8 of the measured value, and 0.65 to 1.1 for eight in ten. About a quarter of those were measured as diffusivities, which we multiplied by our own heat capacities. For 19 oxide and nitride films the median was 0.8 too, but that range was 0.5 to 1.6, and it predicted the changes between one laboratory's films no better than assuming none. In–Zn and In–Ga–Zn oxides read 0.45 to 0.75, and no oxide of Hf or Zr could be checked. Other temperatures are nearly unchecked, and the cold values can be much lower still, as Si₃N₄'s was at 100 K.", "at_300_k_w_per_m_k": 0.984, "along_x_y_and_z_at_300_k_w_per_m_k": [1.0, 0.974, 0.974], "by_temperature_w_per_m_k": {"100 K": 0.442, "150 K": 0.644, "200 K": 0.795, "250 K": 0.905, "300 K": 0.984, "400 K": 1.08, "500 K": 1.14, "600 K": 1.18}}, "dielectric_response": {"method": "Perturbation theory in r²SCAN+rVV10 by our DFT code, on a shifted 2×2×2 mesh, with the ions' part from the harmonic modes at Γ. One soft mode can dominate that part in a cell.", "known_error": "These weren't themselves checked against measurements. In 356 oxide cells both constants were a median 2% above those of a method in VASP, whose static constant erred by about 25% against measured oxides. That one was 1.6 to 1.8 times too high for five of nine films with much La or Zr, and only 0.4 to 0.6 of the four highest measured constants, those of Nb₂O₅, SrTa₂O₆, LaLuO₃ and a bismuth borate.", "electronic_dielectric_constant": 3.49, "static_dielectric_constant": 18.5, "mean_born_charges_e": {"Al": 2.73, "La": 4.01, "O": -2.12}}, "run_times": ["r²SCAN+rVV10 relaxation, perturbation theory with a field and Allen–Feldman sums in our DFT code (100 atoms): 472 s on 16 vCPUs (AMD EPYC)."]}